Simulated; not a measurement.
{"formula": "Ca4Pd2Cu", "space_group": "Cm", "property": "orbital make-up of the electronic states", "method": {"name": "r²SCAN, with Löwdin's projections of the states", "program": "our DFT code", "known_error": "In our tests on 61 crystals, our DFT code and VASP agreed within 0.05 eV on a centre and 1 point on a share nine times in ten, but another choice of orbitals often changes a share by 10 to 60% of itself, and typically moves a centre by 0.1 eV, or by 0.3 for an early metal's d and 0.7 for a metal's p."}, "notes": ["Our DFT code projects the states on free atoms' orbitals, made orthogonal by Löwdin's method, and our own script averages over energy, so counts and shares are approximate.", "A shell's centre is the mean energy of the middle 80% of its filled states, over all its element's atoms, and its marks are the means around their 10% and 90% points. Its count includes its share of the bonds, so a formally empty shell has one too.", "Energies are from the Fermi level, and states are counted down to −12 eV. A shell may have gaps between its marks, so its centre is a mean and needn't be a level. Weight in a distant band can pull a mark far out, and the centre too.", "Densities of states are of both spins, and are converged to about 5%, except beside narrow peaks and in dips. Those at the Fermi level are averaged over about 0.1 eV, so beside a steep edge they take in its tail.", "The empty d shell of Ca is projected on for the shares, and not for the counts.", "The d shell of Ca is wide enough to take in part of the neighbours' states, so its weight at the Fermi level can be too high."], "caution": "Some of these results are doubtful; see the notes after them.", "structure": {"cell": {"a": 11.514, "b": 8.769, "c": 7.777, "beta": 109.47}, "sites": [["Ca", "2a", 0, 0, 0], ["Ca", "2a", 0.0055, 0, 0.5034], ["Ca", "2a", 0.4899, 0, 0.9903], ["Ca", "2a", 0.4992, 0, 0.5035], ["Ca", "4b", 0.2181, 0.2437, 0.8591], ["Ca", "4b", 0.2332, 0.2494, 0.36], ["Pd", "2a", 0.2808, 0, 0.6303], ["Pd", "2a", 0.2802, 0, 0.1448], ["Pd", "4b", 0.4346, 0.2587, 0.7167], ["Cu", "2a", 0.7792, 0, 0.1353], ["Cu", "2a", 0.7949, 0, 0.6475]], "relaxed_in": "r²SCAN", "starting_structure": "a calculated one from the Alexandria database"}, "values": {"filled_shells": {"Pd 4d": {"electrons_per_atom": 9.7, "centre_eV": -2.93, "lower_mark_eV": -3.7, "upper_mark_eV": -2.1}, "Cu 3d": {"electrons_per_atom": 9.9, "centre_eV": -2.86, "lower_mark_eV": -3.4, "upper_mark_eV": -2.3}}, "states_at_the_fermi_level_per_eV_per_atom": 0.38, "mean_states_per_eV_per_atom_in_ranges_from_the_fermi_level": {"−1.5 to 0 eV": 0.4, "−0.3 to 0 eV": 0.33, "0 to 0.3 eV": 0.5, "0 to 1.5 eV": 0.65}, "shares_at_the_fermi_level_percent": {"Ca 3d": 47, "Pd 4d": 5, "Cu 3d": 1, "the rest": 48}, "states_at_the_fermi_level_per_eV_per_atom_of_its_element": {"Ca 3d": 0.31, "Pd 4d": 0.062, "Cu 3d": 0.033}}, "ground_state": {"method": "r²SCAN", "program": "our DFT code", "energy_above_hull_meV_per_atom": 60, "magnetic_order": "none"}, "notes_on_the_results": {"notes": ["Within 1.5 eV of the Fermi level the density of states, per eV and atom and averaged over about 0.1 eV, is highest (1.01) at the upper end of that range. Within 1.5 eV of the Fermi level it is lowest (0.32) at −0.15 eV.", "The rest of the states lies in shells that aren't named, such as most elements' outer s, or in no orbital, as between the atoms. At the Fermi level it is so large that the named shells are a poor description. Most metals' empty p shells aren't projected on, so their neighbours' counts and shares take in part of that weight."]}, "run_times": {"this_property": ["Our DFT code, r²SCAN single point with density of states, 2 runs (14 atoms, 5×5×5 k-mesh, 900-point k-mesh for the density of states): 93 to 96 s each on 16 vCPUs (AMD EPYC).", "Of these, the runs added for the analysis of the shells (methods run: r²SCAN) used 25 vCPU-minutes.", "Of these, the runs added for the analysis of the Fermi level (methods run: r²SCAN) used 26 vCPU-minutes.", "A calculation may also rest on runs that weren't added for it."]}}